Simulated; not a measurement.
{"formula": "CuZnPu2O8", "space_group": "Cmmm", "property": "relaxed structure and formation energy", "method": {"name": "r²SCAN+U (U = 1 eV on Pu)", "program": "dft", "known_error": "On 18 oxides and halides of Np and Pu in our tests, each left out of the fit of its elements' energies, it missed measured formation enthalpies by 0.04 eV per atom on average, but, partly against estimated enthalpies, it put some halides 0.05 to 0.27 too low."}, "notes": ["A learned potential took the relaxation's first steps, and DFT finished it. No distortion of lower symmetry was looked for, except any that an order of spins or orbitals brings, so the crystal may be unstable against one.", "The values with spin–orbit coupling rest on a further run, with no atom moved and the spins started along c. All the others leave it out.", "The hull is built from a list of measured and predicted phases of these elements, in the same method. Most of those were relaxed by a learned potential and then loosely by DFT, which in a few left the potential's cell as it was.", "The energies of the metals with a U, and of O₂, F₂ and Cl₂, each have a shift that is fitted to measured formation enthalpies.", "The density takes Pu's mass number as 244.", "A label such as O1 counts that element's sites, in the structure's order.", "The formation energy is relative to fcc Cu, hcp Zn, Pu's fitted energy and O₂'s fitted energy.", "Our list of phases has no other structure of this formula, so none was compared.", "The moments on plutonium are the spins alone, without the orbital moment, which opposes the spin and is usually as large or larger. The real moments on plutonium, and their order, may be quite different, or they may vanish.", "Plutonium has no stable isotope, so this crystal is radioactive.", "Its gap is called direct or indirect in the zone of the magnetic cell, which is twice as large as the crystal's primitive cell and folds its bands.", "The formation energy isn't corrected for spin–orbit coupling.", "r²SCAN+U can choose the wrong magnetic order, or give one to a crystal that really has none."], "caution": "Some of these results are doubtful; see the notes after them.", "structure": {"cell": {"a": 6.352, "b": 6.518, "c": 7.065}, "sites": [["Cu", "2a", 0, 0, 0], ["Zn", "2d", 0, 0, 0.5], ["Pu", "4l", 0, 0.5, 0.2492], ["O", "4g", 0.2937, 0, 0], ["O", "4h", 0.2976, 0, 0.5], ["O", "8n", 0, 0.2124, 0.2479]], "relaxed_in": "r²SCAN+U (U = 1 eV on Pu)", "before_relaxation": {"source": "a calculated one from the Alexandria database", "space_group": "Cmmm", "cell": {"a": 6.514, "b": 6.636, "c": 6.95}, "sites": [["Cu", "2a", 0, 0, 0], ["Zn", "2d", 0, 0, 0.5], ["Pu", "4l", 0, 0.5, 0.2488], ["O", "4g", 0.2996, 0, 0], ["O", "4h", 0.3026, 0, 0.5], ["O", "8n", 0, 0.2112, 0.2513]]}}, "values": {"formation_energy_eV_per_atom": -2.102, "energy_above_hull_meV_per_atom": 143, "band_gap_eV": 1.12, "gap_is_direct": false, "least_direct_gap_eV": 1.2, "density_g_per_cm3": 8.46, "volume_Å3_per_atom": 12.19, "magnetic_order": "antiferromagnetic", "kind_of_order_is_decided_in_this_method": true, "net_moment_μB_per_formula_unit": 0.0, "band_gap_with_spin_orbit_eV": 1.03, "dimensions_of_bonding": 3, "is_polar": false, "nearest_neighbours_Å": {"Cu–O": 1.87, "Pu–O": 1.87, "Zn–O": 1.89}, "neighbours": {"Cu": "6 O (2 at 1.87 and 4 at 2.23 Å, the nearest two 180° apart) [CuO₆ octahedron, uneven bonds, angles 77 to 103°]", "Zn": "6 O (2 at 1.89 and 4 at 2.26 Å, the nearest two 180° apart) [ZnO₆ octahedron, uneven bonds, angles 76 to 104°]", "Pu": "6 O (2 at 1.87 and 4 at 2.19 Å, the nearest two 179° apart) [PuO₆ octahedron, uneven bonds, angles 72 to 107°]", "O1": "1 Cu at 1.87 Å and 2 Pu at 2.19 Å", "O2": "1 Zn at 1.89 Å and 2 Pu at 2.19 Å", "O3": "1 Pu at 1.87 Å, 1 Cu at 2.23 Å and 1 Zn at 2.26 Å"}, "shortest_distances_of_other_pairs_Å": {"Pu–Pu": 3.52, "Cu–Zn": 3.53, "Cu–Pu": 3.63, "Zn–Pu": 3.64}, "lowest_mixture_of_other_formulas": [{"formula": "PuO2", "space_group": "Fm-3m", "share_of_atoms": 0.5, "formation_energy_eV_per_atom": -3.613, "structure_is_from": "the Materials Project"}, {"formula": "Cu2ZnO4", "space_group": "Fd-3m", "share_of_atoms": 0.292, "formation_energy_eV_per_atom": -1.015, "structure_is_from": "the Materials Project"}, {"formula": "O2", "share_of_atoms": 0.125}, {"formula": "ZnO", "space_group": "P6_3mc", "share_of_atoms": 0.083, "formation_energy_eV_per_atom": -1.71, "structure_is_from": "the Materials Project"}], "energy_above_that_mixture_meV_per_atom": 143}, "notes_on_the_results": {"notes": ["Through its 6 O, Cu shares edges with 2 Zn, and corners with 8 Pu. Through its 6 O, Zn shares edges with 2 Cu, and corners with 8 Pu. Through its 6 O, Pu shares edges with 2 Pu, and corners with 4 Cu and 4 Zn.", "An order of the f orbitals strains the crystal by up to 0.9% and shifts atoms by up to 0.09 Å, which is averaged out in the structure that is given.", "Occupations of the f shells' natural orbitals, out of 1 for each spin, with U = 1 eV on Pu: Pu, majority 0.99, 0.96, 0.61, 0.35, 0.33, 0.24, 0.17 and minority 0.44, 0.23, 0.21, 0.15, 0.11, 0.07, 0.01. These 5f orbitals are found without spin–orbit coupling, which would mix them, so the real states are combinations of them.", "The electrons with a U may settle in several states, and this is the lowest that a search found in this cell. The orbitals with a U have less symmetry than the starting structure, and the atoms were free to follow.", "The crystal has moments on Cu, which has no U, and in our tests on such compounds the gap in r²SCAN+U was typically a third of HSE06's."]}, "run_times": {"relaxation_and_ground_state": ["The learned potential PET-OMat, first guess at the structure, which DFT may not use (12 atoms): 10 s on 4 vCPUs (AMD EPYC).", "r²SCAN+U single point, 18 runs: from 26 s to 85 s (both of those: 12 atoms, 72 k-points, spin-polarised) on 4 vCPUs, summing to 13 min.", "r²SCAN+U single point, 16 runs (spin-polarised): from 10 s (24 atoms, 45 k-points, light settings) to 50 s (12 atoms, 256 k-points) on 16 vCPUs, summing to 5.2 min.", "r²SCAN+U search for the lowest filling of the orbitals, 3 runs (spin-polarised, light settings): from 30 s (12 atoms, 18 k-points) to 3.4 min (12 atoms, 32 k-points) on 4 vCPUs (Intel Xeon), summing to 4.5 min.", "r²SCAN+U relaxation, 6 runs (spin-polarised): from 22 s (12 atoms, 256 k-points, 2 steps) to 1.9 min (12 atoms, 144 k-points, 10 steps) on 16 vCPUs, summing to 7.9 min.", "r²SCAN+U single point with band energies, 4 runs (24 atoms, spin-polarised): from 32 s (3×3×3 k-mesh, bands at 16 k-points) to 2.3 min (128 k-points, bands at 59 k-points) on 16 vCPUs, summing to 5.5 min.", "r²SCAN+U+SOC single point with band energies (24 atoms, 3×3×3 k-mesh, bands at 16 k-points): 2.9 min on 16 vCPUs (AMD EPYC).", "Together these used 6.9 vCPU-hours."]}}